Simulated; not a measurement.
{"formula": "Tl3Y3NpS8", "space_group": "R-3m", "property": "magnetic ordering temperature, exchange couplings and magnons", "method": {"name": "r²SCAN linear response, with a classical Monte Carlo", "program": "The DFT code and UppASD 6.0.2", "known_error": "Our tests had too few crystals with such spins to give its error."}, "notes": ["These values belong to the calculated collinear order, which may well not be the real one, and another order would have others.", "The spins are turned slightly, with all the electrons free to relax, and the energy is mapped on E = −Σ J e·e over pairs of unit vectors, so a positive J favours parallel spins.", "The response is on a k-mesh of 30 points, with 312 empty bands and a smearing of 0.05 eV.", "The Curie–Weiss temperature is much rougher than an ordering temperature, and can have the wrong sign where couplings compete.", "With the same couplings, quantum spins S would have mean-field and Curie–Weiss temperatures (S + 1)/S times as large as these classical ones.", "The remaining notes are on the crystal's structure and ground state.", "A partly filled 5f shell has several states in r²SCAN, and a calculation can end in one that is up to 0.1 eV per atom above the lowest, with another gap and another ranking of the magnetic orders.", "The ground state's moments on neptunium are the spins alone, without the orbital moments that spin–orbit coupling brings. The real moments on neptunium, and their order, may be quite different, or they may vanish.", "r²SCAN puts the filled 5f levels of neptunium too high and the empty ones too low, so the real gap may be much wider than r²SCAN's.", "r²SCAN+rVV10 can choose the wrong magnetic order, or give one to a crystal that really has none."], "caution": "Some of these results are doubtful; see the notes after them.", "structure": {"cell": {"a": 7.977, "c": 22.415}, "sites": [["Tl", "9d", 0.5, 0, 0.5], ["Y", "9e", 0.5, 0, 0], ["Np", "3a", 0, 0, 0], ["S", "6c", 0, 0, 0.2671], ["S", "18h", 0.1641, 0.8359, 0.0656]], "relaxed_in": "r²SCAN+rVV10", "starting_structure": "a calculated one from the Alexandria database"}, "values": {"neel_temperature_K": null}, "ground_state": {"method": "r²SCAN+rVV10", "program": "dft", "energy_above_hull_meV_per_atom": 19, "magnetic_order": "antiferromagnetic"}, "notes_on_the_results": {"notes": ["Because of the f moments of Np, none of the figures below is given as a value.", "In this calculation it is an insulator. Its spins are Np 2.99 μB, with what they induce around them. Spin–orbit coupling is left out, and the functional describes the f moments of Np badly, so what follows may be far from the truth.", "The chief couplings in meV, each with the first atom's number of such neighbours and how their spins lie: Np–Np +0.18 (4 at 7.98 Å, opposed), −0.07 (2 at 7.98 Å, parallel), −0.02 (6 at 8.78 Å, 33% opposed).", "All of one atom's couplings add up to: Np −0.92 meV. In such a sum each counts as positive where it favours this order. The model fades them out between 7 and 14 Å, and each sum is of the faded ones, though the chief couplings are given whole. Pairs that the crystal's symmetry relates have different couplings in this order, which no Heisenberg model on a rigid lattice would give. The couplings are therefore averaged, and then add up to: Np −0.21 meV. In the model, parallel spins lie 0.34 meV per spin below this order, with the structure held.", "Cooled in UppASD, the model ends in another collinear order, 0.42 meV per spin below this order. In that state the Np–Np pairs at 7.98 Å that are opposed in this order have a mean cosine of +1.00, and the Np–Np pairs at 8.78 Å that are parallel in this order have a mean cosine of −1.00. That is for the averaged couplings. With those that were calculated, a small turn lowers this order's energy markedly, so a canted state or another order may lie lower.", "In a classical Monte Carlo (UppASD) the cooled state orders at 1.7 K, against 2.4 K in mean field. That state isn't the collinear order that was calculated. Couplings from small turns may not hold so far from the calculated order, so they suggest only that turning some spins would lower it. The Curie–Weiss temperature is +1.8 K for these classical spins.", "In our tests this response put near neighbours' couplings up to about 4 meV too far in favour of the order that it started from. With couplings as weak as these, that can decide whether the order is stable, and raise its temperature and its magnons' energies and speeds."]}, "run_times": {"this_property": ["r²SCAN single point (30 atoms, 24 k-points, spin-polarised, light settings): 41 s on 16 vCPUs (Intel Xeon).", "r²SCAN single point with exchange couplings (30 atoms, 30 k-points, spin-polarised): 7.4 min on 32 vCPUs (Intel Xeon).", "UppASD, classical Heisenberg Monte Carlo temperature scan with the model's ground state (2 spins and 24 couplings per cell, supercells of some thousands of spins): 20 s on 16 vCPUs (Intel Xeon).", "Together these used 4.2 vCPU-hours."]}}